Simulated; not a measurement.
{"formula": "Cu8Se3S3", "space_group": "R-3m", "property": "orbital make-up of the electronic states", "method": {"name": "r²SCAN, with Löwdin's projections of the states", "program": "our DFT code", "known_error": "In our tests on 61 crystals, our DFT code and VASP agreed within 0.05 eV on a centre and 1 point on a share nine times in ten, but another choice of orbitals often changes a share by 10 to 60% of itself, and typically moves a centre by 0.1 eV, or by 0.3 for an early metal's d and 0.7 for a metal's p."}, "notes": ["Our DFT code projects the states on free atoms' orbitals, made orthogonal by Löwdin's method, and our own script averages over energy, so counts and shares are approximate.", "A shell's centre is the mean energy of the middle 80% of its filled states, over all its element's atoms, and its marks are the means around their 10% and 90% points. Its count includes its share of the bonds, so a formally empty shell has one too.", "Energies are from the Fermi level, and states are counted down to −12 eV, or −17 for Se 4p and S 3p. A shell may have gaps between its marks, so its centre is a mean and needn't be a level. Weight in a distant band can pull a mark far out, and the centre too.", "Densities of states are of both spins, and are converged to about 5%, except beside narrow peaks and in dips. Those at the Fermi level are averaged over about 0.1 eV, so beside a steep edge they take in its tail.", "The rest of the states lies in shells that aren't named, such as most elements' outer s, or in no orbital, as between the atoms. Most metals' empty p shells aren't projected on, so their neighbours' counts and shares take in part of that weight.", "These states are calculated without spin–orbit coupling, which would split Se 4p."], "values": {"filled_shells": {"Cu 3d": {"electrons_per_atom": 9.7, "centre_eV": -2.31, "lower_mark_eV": -4.0, "upper_mark_eV": -1.1}, "Se 4p": {"electrons_per_atom": 4.8, "centre_eV": -3.89, "lower_mark_eV": -6.1, "upper_mark_eV": -0.6}, "S 3p": {"electrons_per_atom": 5.0, "centre_eV": -3.96, "lower_mark_eV": -6.0, "upper_mark_eV": -0.7}}, "states_at_the_fermi_level_per_eV_per_atom": 0.25, "mean_states_per_eV_per_atom_in_ranges_from_the_fermi_level": {"−1.5 to 0 eV": 0.95, "−0.3 to 0 eV": 0.3, "0 to 0.3 eV": 0.41, "0 to 1.5 eV": 0.19}, "shares_at_the_fermi_level_percent": {"Cu 3d": 44, "Se 4p": 33, "S 3p": 17, "the rest": 6}, "states_at_the_fermi_level_per_eV_per_atom_of_its_element": {"Cu 3d": 0.2, "Se 4p": 0.4, "S 3p": 0.2}}, "structure": {"cell": {"a": 6.976, "c": 17.342}, "sites": [["Cu", "6c", 0, 0, 0.2475], ["Cu", "18h", 0.1564, 0.8436, 0.0782], ["Se", "9d", 0.5, 0, 0.5], ["S", "3a", 0, 0, 0], ["S", "6c", 0, 0, 0.3757]], "relaxed_in": "r²SCAN", "starting_structure": "a calculated one from the Alexandria database"}, "ground_state": {"method": "r²SCAN", "program": "our DFT code", "energy_above_hull_meV_per_atom": 75, "magnetic_order": "none"}, "notes_on_the_results": {"notes": ["Within 1.5 eV of the Fermi level the density of states, per eV and atom and averaged over about 0.1 eV, is highest (1.43) at the lower end of that range. Within 1.5 eV of the Fermi level it is lowest (0.000) at the upper end of that range."]}, "run_times": {"this_property": ["Our DFT code, r²SCAN single point with density of states (14 atoms, 6×6×6 k-mesh, 12×12×12 k-mesh for the density of states): 18 s on 16 vCPUs (AMD EPYC)."]}}